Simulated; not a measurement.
{"formula": "La4PtAg2In", "space_group": "R-3m", "property": "relaxed structure and formation energy", "method": {"name": "r²SCAN", "program": "dft", "known_error": "On alloys and other crystals with few anions or none in our tests, it missed measured formation enthalpies by 0.05 eV per atom and volumes by 1.5% on average. Its competing phases and elements may have used any of our builds. Put on one zero, their energies agreed within 0.13 meV per atom in nine of ten, but about one magnetic run in fifty ended in another state."}, "notes": ["A learned potential took the relaxation's first steps, and DFT finished it. No distortion of lower symmetry was looked for, except any that an order of spins or orbitals brings, so the crystal may be unstable against one.", "The values with spin–orbit coupling rest on a further run, with no atom moved. All the others leave it out.", "The hull is built from a list of measured and predicted phases of these elements, in the same method. Most of those were relaxed by a learned potential and then loosely by DFT, which in a few left the potential's cell as it was.", "In our tests the cohesive energies of 22 transition metals missed by 0.4 eV per atom on average, and a compound carries its elements' errors in proportion.", "The states at the Fermi level are averaged over about 0.1 eV.", "A label such as La1 counts that element's sites, in the structure's order.", "The formation energy is relative to double hcp La, fcc Pt, fcc Ag and tetragonal In.", "Our list of phases has no other structure of this formula, so none was compared."], "structure": {"cell": {"a": 5.393, "c": 26.204}, "sites": [["La", "6c", 0, 0, 0.1137], ["La", "6c", 0, 0, 0.3678], ["Pt", "3a", 0, 0, 0], ["Ag", "6c", 0, 0, 0.2369], ["In", "3b", 0, 0, 0.5]], "relaxed_in": "r²SCAN", "before_relaxation": {"source": "a calculated one from the Alexandria database", "space_group": "R-3m", "cell": {"a": 5.402, "c": 26.212}, "sites": [["La", "6c", 0, 0, 0.1143], ["La", "6c", 0, 0, 0.3676], ["Pt", "3a", 0, 0, 0], ["Ag", "6c", 0, 0, 0.2378], ["In", "3b", 0, 0, 0.5]]}}, "values": {"formation_energy_eV_per_atom": -0.614, "energy_above_hull_meV_per_atom": 17, "cohesive_energy_eV_per_atom": 4.31, "band_gap_eV": 0.0, "states_at_fermi_level_per_eV_per_atom": 0.72, "unenhanced_sommerfeld_coefficient_mJ_per_K2_per_mol_of_atoms": 1.7, "density_g_per_cm3": 8.16, "volume_Å3_per_atom": 27.5, "magnetic_order": "none", "formation_energy_with_spin_orbit_eV_per_atom": -0.61, "band_gap_with_spin_orbit_eV": 0.0, "states_at_fermi_level_with_spin_orbit_per_eV_per_atom": 0.7, "dimensions_of_bonding": 3, "is_polar": false, "nearest_neighbours_Å": {"La–Pt": 2.98, "La–Ag": 3.15, "La–In": 3.41}, "neighbours": {"La1": "1 Pt at 2.98 Å, 4 Ag (3 at 3.15 and 1 at 3.23 Å), 3 In at 3.41 Å and 3 La at 3.74 Å", "La2": "3 Pt at 3.24 Å, 4 Ag (1 at 3.43 and 3 at 3.51 Å), 1 In at 3.46 Å and 6 La (3 at 3.60 and 3 at 3.74 Å)", "Pt": "8 La (2 at 2.98 and 6 at 3.24 Å) [cube]", "Ag": "8 La at 3.15 to 3.51 Å and 3 In at 3.62 Å", "In": "8 La (6 at 3.41 and 2 at 3.46 Å) and 6 Ag at 3.62 Å"}, "lowest_mixture_of_other_formulas": [{"formula": "La2PtAg", "space_group": "P2_1/m", "share_of_atoms": 0.5, "formation_energy_eV_per_atom": -0.792, "structure_is_by_analogy": true}, {"formula": "La5In3", "space_group": "I4/mcm", "share_of_atoms": 0.25, "formation_energy_eV_per_atom": -0.547, "structure_is_by_analogy": true}, {"formula": "La2Ag2In", "space_group": "Cmmm", "share_of_atoms": 0.156, "formation_energy_eV_per_atom": -0.447, "structure_is_by_analogy": true}, {"formula": "LaAg2", "space_group": "Imma", "share_of_atoms": 0.094, "formation_energy_eV_per_atom": -0.3, "structure_is_from": "the Materials Project"}], "energy_above_that_mixture_meV_per_atom": 17}, "notes_on_the_results": {"notes": ["No lower state came from starting with parallel or opposed spins."]}, "run_times": {"relaxation_and_ground_state": ["The learned potential PET-MAD, first guess at the structure, which DFT may not use (8 atoms): 12 s on 4 vCPUs (Intel Xeon).", "r²SCAN single point, 8 runs (8 atoms): from 6 s (200 k-points, light settings) to 22 s (500 k-points) on 4 vCPUs (AMD EPYC), summing to 1.8 min.", "r²SCAN single point, 4 runs (16 atoms, spin-polarised, light settings): from 9 s (98 k-points) to 27 s (100 k-points) on 16 vCPUs, summing to 69 s.", "r²SCAN relaxation (8 atoms, 196 k-points, 6 steps): 10 s on 16 vCPUs (AMD EPYC).", "r²SCAN single point with band energies (8 atoms, 242 k-points, bands at 98 k-points): 6 s on 16 vCPUs (AMD EPYC).", "r²SCAN single point with density of states (8 atoms, 108 k-points, 864-point k-mesh for the density of states): 22 s on 4 vCPUs (AMD EPYC).", "r²SCAN+SOC single point with density of states (8 atoms, 108 k-points, 864-point k-mesh for the density of states): 18 s on 16 vCPUs (AMD EPYC).", "Together these used 37 vCPU-minutes."]}}